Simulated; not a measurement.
{"formula": "Ba4InO", "space_group": "I4_1/a", "property": "electric field gradients and quadrupole couplings", "method": {"name": "r²SCAN", "program": "dft", "known_error": "In our tests on 74 crystals, none a known magnet or with a U, 83 quadrupole couplings lay typically 10% from the measured ones, but small ones can be far off, and in four salts with nearly degenerate d orbitals Fe's Mössbauer splittings were mostly 1.6 to 3 times too large."}, "notes": ["The gradients are for atoms at rest. Vzz is the tensor's principal value of largest size. A coupling is the size of eQVzz/h, for the isotope's tabulated quadrupole moment Q (Stone, IAEA, INDC(NDS)-0833, 2021).", "Spin–orbit coupling is left out, which can move the gradients at and beside In. In our tests it moved some heavy elements' by next to nothing, and Bi's in Bi₂Se₃ by over half.", "The gradients are those of the magnetic state, whose order, uneven filling of the orbitals or slight distortion can give a site a gradient or an asymmetry that the structure's symmetry forbids. Where it makes a site's atoms differ, the largest is given. An NQR line leaves out the hyperfine field of that order, which would split it.", "The remaining notes are on the crystal's structure and ground state.", "r²SCAN can give a metal moments that are too large, or that the real one lacks, and can choose the wrong order."], "caution": "Some of these results are doubtful; see the notes after them.", "values": {"sites": {"Ba": {"Vzz_1e21_V_per_m2": -17.8, "asymmetry": 0.93, "isotope": "137Ba", "quadrupole_coupling_size_MHz": 101, "highest_NQR_line_MHz": 57.5}, "In": {"Vzz_1e21_V_per_m2": -11.8, "asymmetry": 0.0, "Vzz_axis": "along c", "isotope": "115In", "quadrupole_coupling_size_MHz": 221, "highest_NQR_line_MHz": 36.8}, "O": {"Vzz_1e21_V_per_m2": 0.65, "asymmetry": 0.0, "isotope": "17O", "quadrupole_coupling_size_MHz": 0.402, "highest_NQR_line_MHz": 0.121}}}, "structure": {"origin_choice": 2, "cell": {"a": 7.616, "c": 18.415}, "sites": [["Ba", "16f", 0.1312, 0.0042, 0.3044], ["In", "4a", 0, 0.25, 0.125], ["O", "4b", 0, 0.25, 0.625]], "relaxed_in": "r²SCAN", "starting_structure": "a calculated one from the Alexandria database"}, "ground_state": {"method": "r²SCAN", "program": "dft", "energy_above_hull_meV_per_atom": 82, "magnetic_order": "ferromagnetic", "kind_of_order_is_decided_in_this_method": false}, "notes_on_the_results": {"notes": ["By Löwdin's projections, In's p orbital along the axis of Vzz holds 0.97 electrons, and the two across it 0.80 each on average. These counts move charge from anions to cations, so they compare only between sites with like neighbours, and to about 0.03 electron. In our tests an imbalance of under 0.2 electron followed the gradient poorly.", "At Ba and O, a coarser mesh of k-points may change the gradient by up to a quarter, or by 0.04 × 10²¹ V/m² where it is small.", "Where the asymmetry is near 1, Vzz's sign and axis say little.", "The remaining notes are on the crystal's structure and ground state.", "Another structure of this formula, one from Alexandria in space group Cmcm, lies 53 meV per atom below the crystal."]}, "run_times": {"this_property": ["r²SCAN single point with electric field gradients, 2 runs (12 atoms, spin-polarised): 51 s (200 k-points) and 1.7 min (392 k-points) on 16 vCPUs (AMD EPYC).", "r²SCAN single point (12 atoms, 200 k-points, spin-polarised): 67 s on 16 vCPUs (AMD EPYC).", "Together these used 58 vCPU-minutes."]}}